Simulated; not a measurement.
{"formula": "La2Rh4Ga3Al", "space_group": "P-4m2", "property": "plasma frequency and Fermi velocity", "method": {"name": "r²SCAN", "program": "The DFT code and BoltzTraP2 26.3.1", "known_error": "In our tests on 28 metals, its plasma frequencies missed the measured ones by 13% in the median and were mostly too high, most of all in the magnets Fe and FeSn, at 1.7 and 2.6 times the measured."}, "notes": ["BoltzTraP2 interpolated the bands from 126 irreducible k-points. The sums over the Fermi surface are at 300 K, without spin–orbit coupling. The plasma frequency is Drude's, unscreened. All electrons are taken to have one mean free path λ, which isn't calculated. Correlations that make electrons heavier are left out."], "structure": {"cell": {"a": 4.311, "c": 10.123}, "sites": [["La", "2g", 0, 0.5, 0.2383], ["Rh", "1a", 0, 0, 0], ["Rh", "1b", 0.5, 0.5, 0], ["Rh", "2g", 0, 0.5, 0.6277], ["Ga", "1c", 0.5, 0.5, 0.5], ["Ga", "2g", 0, 0.5, 0.8779], ["Al", "1d", 0, 0, 0.5]], "relaxed_in": "r²SCAN", "starting_structure": "a calculated one from the Alexandria database"}, "values": {"plasma_frequency_eV": 3.76, "rms_fermi_velocity_1e5_m_per_s": 4.79, "resistivity_times_mean_free_path_1e-16_ohm_m2": 17.3, "lowest_plasma_frequency_eV": 2.93, "highest_plasma_frequency_eV": 4.12, "resistivity_times_mean_free_path_along_best_axis_1e-16_ohm_m2": 14.4, "resistivity_times_mean_free_path_along_worst_axis_1e-16_ohm_m2": 28.5}, "ground_state": {"method": "r²SCAN", "program": "dft", "energy_above_hull_meV_per_atom": 44, "magnetic_order": "none"}, "notes_on_the_results": {"notes": ["The plasma frequency is 4.12 eV in the ab plane and 2.93 along c, with a root mean square of 3.76. On their own k-mesh, these sums have 0.45 states per eV and atom at the Fermi level.", "The resistivity times λ is 14.4 × 10⁻¹⁶ Ω m² in the ab plane and 28.5 along c, with a harmonic mean of 17.3."]}, "run_times": {"this_property": ["r²SCAN single point with band energies (10 atoms, 256 k-points, bands at 50 k-points): 36 s on 4 vCPUs (AMD EPYC).", "r²SCAN single point with band energies, 2 runs (10 atoms, 256 k-points): 15 s (bands at 126 k-points) and 33 s (bands at 320 k-points) on 16 vCPUs (AMD EPYC).", "BoltzTraP2, band interpolation and Boltzmann transport, 2 runs (10 atoms, 9 bands): 5 s (126 irreducible k-points) and 6 s (50 irreducible k-points) on 4 vCPUs (AMD EPYC).", "Together these used 16 vCPU-minutes."]}}